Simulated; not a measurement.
{"formula": "BaPtSi3", "space_group": "I4mm", "property": "electric field gradients and quadrupole couplings", "method": {"name": "r²SCAN", "program": "dft", "known_error": "In our tests on 74 crystals, 83 quadrupole couplings of various elements lay typically 10% from the measured ones, and within 25% four times in five, though small ones can be far off."}, "notes": ["The gradients are for atoms at rest. Vzz is the tensor's principal value of largest size. A coupling is the size of eQVzz/h, for the isotope's tabulated quadrupole moment Q (Stone, IAEA, INDC(NDS)-0833, 2021). A site's number counts its element's sites in the structure's order.", "Spin–orbit coupling is left out, which can move the gradients at and beside Pt. In our tests it moved some heavy elements' by next to nothing, and Bi's in Bi₂Se₃ by over half."], "caution": "Some of these results are doubtful; see the notes after them.", "values": {"sites": {"Ba": {"Vzz_1e21_V_per_m2": 3.58, "asymmetry": 0.0, "Vzz_axis": "along c (towards a neighbouring Pt)", "isotope": "137Ba", "quadrupole_coupling_size_MHz": 20.4, "highest_NQR_line_MHz": 10.2}, "Pt": {"Vzz_1e21_V_per_m2": null}, "Si1": {"Vzz_1e21_V_per_m2": -2.17, "asymmetry": 0.0}, "Si2": {"Vzz_1e21_V_per_m2": 4.32, "asymmetry": 0.5}}}, "structure": {"cell": {"a": 4.424, "c": 10.08}, "sites": [["Ba", "2a", 0, 0, 0], ["Pt", "2a", 0, 0, 0.3513], ["Si", "2a", 0, 0, 0.6074], ["Si", "4b", 0, 0.5, 0.2444]], "relaxed_in": "r²SCAN", "starting_structure": "a calculated one from the Materials Project"}, "ground_state": {"method": "r²SCAN", "program": "dft", "energy_above_hull_meV_per_atom": 14, "magnetic_order": "none"}, "notes_on_the_results": {"notes": ["In 10²¹ V/m², Vzz comes out as −4.23 (asymmetry 0.00) at Pt. That isn't given as a value, since it's what is left of large parts that cancel, on which our codes have disagreed.", "At Si1 and Si2, a coarser mesh of k-points may change the gradient by up to a quarter, or by 0.04 × 10²¹ V/m² where it is small."]}, "run_times": {"this_property": ["r²SCAN single point with electric field gradients, 2 runs (5 atoms): 9 s (2,025 k-points) and 17 s (4,000 k-points) on 4 vCPUs (AMD EPYC)."]}}